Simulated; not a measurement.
{"formula": "C16H11N3O2", "space_group": "P-1", "property": "Bader charges", "method": {"name": "r²SCAN+rVV10, with Bader's analysis of the density", "program": "our DFT code", "known_error": "In our tests on over 100 crystals, our DFT code's and VASP's mean charges of an element differed by 0.01 e in the median, and by about 0.3 e at most, in perchlorates, where our DFT code's match a calculation with all the electrons."}, "notes": ["Sites are numbered by element in the order of the structure's list, and are given only where an element's atoms differ by 0.05 e or more.", "A Bader charge is not an oxidation state: in a salt it's usually smaller, and in an alloy it also counts how the atoms share the space.", "Our own script averages the atoms' charges, and gives any maximum of the density on a bond between two like atoms of a non-metal or metalloid to those atoms."], "caution": "The crystal's structure or ground state is in some doubt; see the notes after the results.", "structure": {"cell": {"a": 3.71, "b": 10.851, "c": 15.606, "alpha": 77.89, "beta": 85.62, "gamma": 88.96}, "sites": [["C", "2i", 0.0099, 0.1138, 0.3639], ["C", "2i", 0.0351, 0.1484, 0.0785], ["C", "2i", 0.0464, 0.2343, 0.2157], ["C", "2i", 0.0452, 0.8769, 0.7241], ["C", "2i", 0.0981, 0.8026, 0.0099], ["C", "2i", 0.1478, 0.2161, 0.3921], ["C", "2i", 0.1574, 0.6484, 0.9289], ["C", "2i", 0.1928, 0.3357, 0.2433], ["C", "2i", 0.2062, 0.6838, 0.0145], ["C", "2i", 0.2253, 0.3909, 0.6341], ["C", "2i", 0.2412, 0.3268, 0.3312], ["C", "2i", 0.2768, 0.3824, 0.7224], ["C", "2i", 0.3053, 0.2872, 0.596], ["C", "2i", 0.4188, 0.2727, 0.7712], ["C", "2i", 0.455, 0.1778, 0.6448], ["C", "2i", 0.4873, 0.8289, 0.2679], ["H", "2i", 0.061, 0.9718, 0.588], ["H", "2i", 0.0945, 0.8609, 0.0583], ["H", "2i", 0.117, 0.4753, 0.5938], ["H", "2i", 0.1617, 0.9547, 0.7457], ["H", "2i", 0.2085, 0.4613, 0.7532], ["H", "2i", 0.2725, 0.4201, 0.1959], ["H", "2i", 0.3157, 0.6171, 0.0676], ["H", "2i", 0.3582, 0.404, 0.3536], ["H", "2i", 0.3657, 0.9121, 0.2298], ["H", "2i", 0.4619, 0.2666, 0.8399], ["H", "2i", 0.4688, 0.8991, 0.3874], ["O", "2i", 0.1723, 0.047, 0.1052], ["O", "2i", 0.2297, 0.5486, 0.9085], ["N", "2i", 0.0136, 0.7547, 0.8743], ["N", "2i", 0.197, 0.1998, 0.4824], ["N", "2i", 0.2335, 0.3016, 0.5074]], "relaxed_in": "r²SCAN+rVV10", "starting_structure": "a measured one from the Crystallography Open Database"}, "values": {"mean_charges_e": {"C": 0.23, "H": 0.09, "O": -1.19, "N": -0.77}, "charges_of_unlike_sites_e": {"C1": -0.02, "C2": 1.46, "C3": 0.33, "C4": 0.0, "C5": -0.06, "C6": 0.37, "C7": 1.46, "C8": -0.01, "C9": -0.05, "C10": -0.03, "C11": -0.01, "C12": -0.03, "C13": 0.38, "C14": -0.04, "C15": -0.03, "C16": -0.03, "H1": 0.1, "H2": 0.16, "H3": 0.09, "H4": 0.08, "H5": 0.06, "H6": 0.08, "H7": 0.15, "H8": 0.1, "H9": 0.08, "H10": 0.02, "H11": 0.08, "N1": -1.31, "N2": -0.51, "N3": -0.51}, "mean_basin_volumes_Å3": {"C": 9.9, "H": 6.1, "O": 18.1, "N": 13.6}}, "ground_state": {"method": "r²SCAN+rVV10", "program": "our DFT code", "energy_above_hull_meV_per_atom": 285, "magnetic_order": "none"}, "notes_on_the_results": {"notes": ["The remaining notes are on the crystal's structure and ground state.", "Its volume ends 6% smaller than in the measured structure from which it began. The calculation leaves out thermal and zero-point expansion.", "In our tests on crystals of molecules, so narrow a gap in r²SCAN+rVV10 was typically 25 to 40% narrower than HSE06's, which may itself be too narrow."]}, "run_times": {"this_property": ["Our DFT code, r²SCAN+rVV10 single point with Bader charges (64 atoms, 72 k-points): 73 s on 16 vCPUs (Intel Xeon)."]}}